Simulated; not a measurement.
{"material": "I4/m Ti₅Te₄(110) on P6₃/mmc Lu(10-10)", "family": "joints between two conductors", "design": {"substrate": "Lu", "film": "Ti5Te4", "fit": 1}, "method": "One abrupt interface between two stoichiometric slabs in vacuum, at 0 K, with the film strained to the substrate. Indices are on the axes of each space group's standard setting. Each crystal was relaxed beforehand in r²SCAN+rVV10 in VASP. The learned potential PET-MAD ranked its faces and endings, and with D3 chose the arrangement, and but for magnetic metals and some other magnets set the film's thinning and inner displacements and each slab's far face, which DFT holds as they are. r²SCAN+rVV10 in our DFT code (PAW, 480 eV, dipole correction) relaxed up to 6 Å on each side of the interface, and the same atoms of each slab alone, for up to three pairs of endings. The values are those of the pair with the highest work of separation less the cost of its two cuts, which is the potential's less what the bare slabs gain in DFT.", "check_against_measurements": {"summary": "The works were compared with published values for 30 pairs. The 6 pairs of solid elements, whose values rest on estimated surface energies, were 0.27 J/m² off (root mean square), but the 24 of a metal on a carbide, nitride or boride, mostly measured as liquid drops and then raised by 28% (the median by which the solid metals' calculated surface energies exceed their liquids' measured surface tensions), were 1.3 J/m² too high on average, and their differences hardly beat predicting none (1.15 against 1.26 J/m²). The work functions of 41 faces, nearly all of elements, were 0.31 eV off, and 0.11 eV too low on average. Works between other compounds, and the distance, are unchecked. About a fifth of the library was added after this comparison: most of its magnets, ordered alloys and semimetals, every crystal of over 24 atoms, and those with Pr, Nd or a noble gas.", "properties": {"work of separation": {"bar": "missed, with an error in a change of 1.18 J/m², against a bar of 0.45 and 1.44 for predicting no change", "least_change_taken_as_resolved": "1.45 J/m²"}, "contact potential": {"bar": "missed, with an error in a change of 0.41 eV, against a bar of 0.30 and 0.82 for predicting no change", "least_change_taken_as_resolved": "0.45 eV"}}}, "known_limit": "Where our DFT code holds a lanthanide's 4f shell in the core, it uses pslibrary's PAW files with an added f projector. That projector was set by agreement with VASP, so a repeat in VASP isn't wholly independent.", "warnings": ["The 4f electrons of Lu are held in the core, as for a trivalent atom, by pslibrary's PAW files with an added f projector that was set by agreement with VASP.", "Nothing tests how far the two crystals would react in time, or whether this interface could be grown. Other faces, endings or oxygen contents can give very different values."], "substrate": {"formula": "Lu", "space_group": "P6_3/mmc", "lattice_lengths_A": [3.5, 3.5, 5.46], "face": "(10-10)", "cells_in_the_ending": 1, "outer_planes_before_relaxing": "Lu, Lu at 1.0 Å", "bare_work_function_eV": 3.67}, "film": {"formula": "Ti5Te4", "space_group": "I4/m", "lattice_lengths_A": [10.152, 10.152, 3.738], "face": "(110)", "cells_in_the_ending": 1, "outer_planes_before_relaxing": "TiTe, Te at 0.8 Å, Ti at 2.0 Å, Ti at 2.4 Å", "on_the_relaxed_bare_face": "each element's outermost atom lies at a depth of 0.0 Å for Te and 0.5 Å for Ti", "note": "The lattice lengths are the unstrained crystal's, and the bare levels the strained film's.", "bare_work_function_eV": 3.72}, "fit": "3 cells of Ti₅Te₄(110) on 4 of Lu(10-10), with [1-1-3] along [2-42-3], in 76.4 Å² and 86 atoms; the film is strained by −2.5% and −2.6% in the plane and +1.9% along its normal", "values": {"work_of_separation_J_per_m2": 1.68, "shortest_distance_across_A": 2.88, "contact_potential_eV": 0.05}, "standard_errors": {}, "definitions": {"work_of_separation_J_per_m2": "The energy to part the interface into two relaxed slabs, with the film still strained.", "shortest_distance_across_A": "The shortest distance between an atom of the substrate and one of the film.", "contact_potential_eV": "The film's work function less the substrate's, on the bare faces that join."}, "search": ["the learned potential PET-MAD, with D3's dispersion, relaxed 32 placings, and has a work of separation of 1.94 J/m² for this one", "Lu ends, before relaxing and in one cell of its face, in Lu, Lu at 1.0 Å", "Ti₅Te₄ ends, before relaxing and in one cell of its face, in TiTe, Te at 0.8 Å, Ti at 2.0 Å, Ti at 2.4 Å"], "other_endings": [], "bonding": "shortest distance across 2.88 Å (Ti–Lu, the film's atom first); contacts within 1.17 times their covalent radii and 0.7 Å of both atoms' shortest: Ti–Lu 7.8 per nm² at 2.88–3.40 Å, Te–Lu 18.3 per nm² at 2.91–3.54 Å", "structure": {"cell_A": [[7.0, 5.46, 0.0], [-7.0, 5.46, 0.0], [0.0, 0.0, 38.4]], "symbols": "Lu Lu Lu Lu Lu Lu Lu Lu Lu Lu Lu Lu Lu Lu Lu Lu Lu Lu Lu Lu Lu Lu Lu Lu Lu Lu Lu Lu Lu Lu Lu Lu Te Ti Te Ti Ti Ti Te Ti Te Te Ti Te Ti Ti Ti Te Ti Te Te Ti Te Ti Ti Ti Te Ti Te Te Ti Te Ti Ti Ti Te Ti Te Te Ti Te Ti Ti Ti Te Ti Te Te Ti Te Ti Ti Ti Te Ti Te", "substrate_atoms": 32, "positions_from_the_learned_potential_A": [[5.25, 4.09, 7.3], [-3.5, 6.82, 8.3], [-0.0, 9.55, 10.16], [-1.75, 6.82, 11.17], [-1.68, 9.56, 13.13], [-3.55, 6.74, 14.05], [0.22, 9.56, 16.19], [-1.79, 7.04, 16.65], [1.75, 4.09, 7.3], [-0.0, 1.36, 8.3], [3.5, 4.09, 10.16], [-5.25, 6.82, 11.17], [1.72, 4.09, 13.21], [0.05, 1.36, 14.09], [3.71, 4.1, 15.78], [1.83, 1.83, 17.04], [1.75, 9.55, 7.3], [-0.0, 6.82, 8.3], [-3.5, 4.09, 10.16], [1.75, 6.82, 11.17], [-5.24, 4.1, 13.17], [0.05, 6.83, 14.09], [-3.51, 4.1, 16.45], [1.83, 6.37, 17.04], [-1.75, 4.09, 7.3], [3.5, 6.82, 8.3], [-0.0, 4.09, 10.16], [5.25, 6.82, 11.17], [-1.79, 4.09, 13.17], [3.44, 6.91, 14.06], [-0.35, 4.1, 16.05], [5.2, 6.62, 16.65], [4.07, 4.09, 31.1], [-0.97, 4.1, 30.6], [1.02, 2.27, 30.3], [-3.56, 7.73, 29.06], [-1.38, 5.91, 28.58], [0.81, 4.09, 28.21], [3.25, 4.09, 26.98], [-1.81, 7.73, 26.31], [0.23, 2.28, 26.17], [-2.94, 7.73, 23.78], [-0.9, 2.28, 23.64], [1.05, 4.1, 22.94], [3.52, 4.09, 21.71], [-1.33, 4.1, 21.31], [0.9, 2.22, 20.9], [-3.64, 7.65, 19.67], [5.06, 4.1, 18.82], [0.48, 4.1, 18.92], [-2.93, 5.91, 31.1], [6.03, 5.92, 30.6], [1.02, 9.55, 30.3], [-3.56, 4.09, 29.06], [-1.38, 2.27, 28.58], [-6.19, 5.91, 28.21], [-3.75, 5.91, 26.98], [-1.81, 4.09, 26.31], [0.23, 9.56, 26.17], [-2.94, 4.09, 23.78], [-0.9, 9.56, 23.64], [-5.97, 5.92, 23.02], [-3.53, 5.92, 21.78], [5.67, 5.95, 21.36], [0.79, 9.56, 20.98], [-3.8, 4.09, 19.7], [-1.71, 5.69, 19.15], [0.13, 0.4, 18.92], [4.07, 7.73, 31.1], [-0.97, 7.74, 30.6], [1.02, 5.91, 30.3], [3.44, 5.91, 29.06], [-1.38, 9.55, 28.58], [0.81, 7.73, 28.21], [3.25, 7.73, 26.98], [5.19, 5.91, 26.31], [0.23, 5.92, 26.17], [4.06, 5.91, 23.78], [-0.9, 5.92, 23.64], [1.03, 7.74, 23.02], [3.47, 7.74, 21.78], [-1.33, 7.7, 21.37], [0.9, 5.98, 20.9], [3.36, 6.0, 19.68], [-1.7, 2.5, 19.16], [0.13, 7.8, 18.93]], "relaxed_positions_A": [[5.25, 4.09, 7.3], [-3.5, 6.82, 8.3], [-0.0, 9.55, 10.16], [-1.75, 6.82, 11.17], [-1.7, 9.55, 13.17], [-3.54, 6.69, 14.16], [0.15, 9.55, 16.3], [-1.8, 7.06, 16.8], [1.75, 4.09, 7.3], [-0.0, 1.36, 8.3], [3.5, 4.09, 10.16], [-5.25, 6.82, 11.17], [1.74, 4.09, 13.24], [0.04, 1.36, 14.14], [3.69, 4.1, 15.86], [1.84, 1.84, 17.17], [1.75, 9.55, 7.3], [-0.0, 6.82, 8.3], [-3.5, 4.09, 10.16], [1.75, 6.82, 11.17], [-5.27, 4.09, 13.19], [0.04, 6.83, 14.14], [-3.49, 4.09, 16.54], [1.84, 6.35, 17.17], [-1.75, 4.09, 7.3], [3.5, 6.82, 8.3], [-0.0, 4.09, 10.16], [5.25, 6.82, 11.17], [-1.76, 4.09, 13.19], [3.46, 6.95, 14.16], [-0.29, 4.09, 16.08], [5.2, 6.59, 16.8], [4.06, 4.09, 31.23], [-0.98, 4.09, 30.72], [1.02, 2.27, 30.43], [-3.56, 7.73, 29.18], [-1.38, 5.91, 28.7], [0.81, 4.09, 28.33], [3.25, 4.09, 27.1], [-1.81, 7.73, 26.43], [0.23, 2.27, 26.29], [-2.94, 7.73, 23.9], [-0.9, 2.28, 23.77], [1.05, 4.1, 23.06], [3.5, 4.09, 21.81], [-1.32, 4.1, 21.47], [0.93, 2.23, 21.02], [-3.63, 7.64, 19.77], [5.06, 4.1, 18.97], [0.5, 4.1, 19.01], [-2.94, 5.91, 31.23], [6.02, 5.91, 30.72], [1.02, 9.55, 30.43], [-3.56, 4.09, 29.18], [-1.38, 2.27, 28.7], [-6.19, 5.91, 28.33], [-3.75, 5.91, 27.1], [-1.81, 4.09, 26.43], [0.23, 9.55, 26.29], [-2.94, 4.09, 23.9], [-0.9, 9.56, 23.77], [-5.97, 5.92, 23.13], [-3.56, 5.93, 21.89], [5.66, 5.95, 21.48], [0.78, 9.56, 21.1], [-3.84, 4.1, 19.84], [-1.72, 5.63, 19.29], [0.13, 0.41, 19.03], [4.06, 7.73, 31.23], [-0.98, 7.73, 30.72], [1.02, 5.91, 30.43], [3.44, 5.91, 29.18], [-1.38, 9.55, 28.7], [0.81, 7.73, 28.33], [3.25, 7.73, 27.1], [5.19, 5.91, 26.43], [0.23, 5.91, 26.29], [4.06, 5.91, 23.9], [-0.9, 5.92, 23.77], [1.02, 7.73, 23.13], [3.44, 7.72, 21.89], [-1.34, 7.7, 21.48], [0.93, 5.97, 21.02], [3.37, 6.01, 19.78], [-1.72, 2.56, 19.29], [0.13, 7.79, 19.03]], "largest_force_eV_per_A": 0.03}, "run_times": ["structure search with the learned potential PET-MAD and D3 (86 atoms): 89 s on 16 vCPUs (AMD EPYC).", "r²SCAN+rVV10 relaxation of a slab in our DFT code, 2 runs (32 to 86 atoms): 103 to 429 s each on 16 vCPUs (Intel Xeon).", "r²SCAN+rVV10 single point of a slab in our DFT code, 2 runs (32 to 86 atoms): 101 to 700 s each on 16 vCPUs (Intel Xeon).", "r²SCAN+rVV10 relaxation of a slab in our DFT code (54 atoms): 94 s on 16 vCPUs (Intel Xeon).", "r²SCAN+rVV10 single point of a slab in our DFT code (54 atoms): 52 s on 16 vCPUs (Intel Xeon)."]}